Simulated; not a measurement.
{"formula": "C21H15F2NO", "space_group": "P2_1", "property": "spin–orbit splittings at the band edges", "method": {"name": "r²SCAN with spin–orbit coupling", "program": "dft", "known_error": "In our tests on 11 semiconductors with no atom heavier than tellurium, r²SCAN's split-off energies were typically 5% under the measured ones (in Carrier and Wei, arXiv:cond-mat/0403409), while its gaps are usually too narrow, and its spin splittings have had only one test against measurement (Sakano et al., arXiv:1205.3005)."}, "notes": ["The bands, and so the gap, were made self-consistent with spin–orbit coupling, with no atom moved.", "Coordinates of k are in the reciprocal axes of the conventional cell.", "The remaining notes are on the crystal's structure and ground state.", "In a crystal of molecules, the gap in r²SCAN+rVV10 was typically 35 to 45% narrower than by G₀W₀ in our tests."], "caution": "The crystal's structure or ground state is in some doubt; see the notes after the results.", "values": {"r²SCAN_gap_without_the_coupling_eV": 3.13, "r²SCAN_gap_with_the_coupling_eV": 3.13, "valence_top_at": "zone-boundary point k = (0, 0, 0.5)", "conduction_bottom_at": "zone-boundary point k = (0, 0, 0.5)", "valence_spin_splitting_meV": 0, "valence_spin_splitting_coefficient_α_eV_Å": "under 0.05", "conduction_spin_splitting_meV": 0, "conduction_spin_splitting_coefficient_α_eV_Å": "under 0.05"}, "structure": {"cell": {"a": 5.387, "b": 8.939, "c": 15.803, "beta": 94.17}, "sites": [["C", "2a", 0.0028, 0, 0.0049], ["C", "2a", 0.0155, 0.8391, 0.6297], ["C", "2a", 0.039, 0.9411, 0.5631], ["C", "2a", 0.0322, 0.1763, 0.8589], ["C", "2a", 0.0513, 0.2718, 0.7902], ["C", "2a", 0.1558, 0.2553, 0.2391], ["C", "2a", 0.1581, 0.3604, 0.3063], ["C", "2a", 0.1419, 0.6084, 0.7043], ["C", "2a", 0.1666, 0.7088, 0.6338], ["C", "2a", 0.2044, 0.9155, 0.5023], ["C", "2a", 0.2194, 0.1768, 0.9247], ["C", "2a", 0.2563, 0.3652, 0.7859], ["C", "2a", 0.3226, 0.2716, 0.1752], ["C", "2a", 0.2833, 0.4604, 0.7092], ["C", "2a", 0.3339, 0.4768, 0.3083], ["C", "2a", 0.3334, 0.685, 0.5705], ["C", "2a", 0.3538, 0.7871, 0.506], ["C", "2a", 0.4226, 0.2732, 0.9216], ["C", "2a", 0.4411, 0.3661, 0.8523], ["C", "2a", 0.4931, 0.3865, 0.1789], ["C", "2a", 0.4998, 0.489, 0.2462], ["H", "2a", 0.0169, 0.4104, 0.0423], ["H", "2a", 0.0276, 0.9535, 0.0685], ["H", "2a", 0.0942, 0.7711, 0.2609], ["H", "2a", 0.0738, 0.5413, 0.441], ["H", "2a", 0.1267, 0.6024, 0.1401], ["H", "2a", 0.1654, 0.5688, 0.9999], ["H", "2a", 0.2144, 0.9943, 0.4506], ["H", "2a", 0.315, 0.1905, 0.1241], ["H", "2a", 0.3443, 0.5565, 0.3601], ["H", "2a", 0.3633, 0.0778, 0.7502], ["H", "2a", 0.3988, 0.9386, 0.1509], ["H", "2a", 0.3757, 0.8972, 0.8696], ["H", "2a", 0.4461, 0.5852, 0.5723], ["H", "2a", 0.4858, 0.7683, 0.4584], ["H", "2a", 0.4355, 0.7737, 0.0261], ["O", "2a", 0.2195, 0.0878, 0.9942], ["N", "2a", -0.0036, 0.6319, 0.7649], ["F", "2a", 0.2041, 0.3788, 0.6374], ["F", "2a", 0.4672, 0.9862, 0.299]], "relaxed_in": "r²SCAN+rVV10", "starting_structure": "a measured one from the Crystallography Open Database"}, "ground_state": {"method": "r²SCAN+rVV10", "program": "dft", "energy_above_hull_meV_per_atom": 235, "magnetic_order": "none"}, "notes_on_the_results": {"notes": ["Without the coupling, neither edge is a threefold level that lies clear of the other bands, so no split-off energy is given.", "Spins at the valence edge: the band's two branches lie within 1 meV of each other. Near the zone-boundary point k = (0, 0, 0.5) they have no splitting that is linear in k, or one with a coefficient under 0.05 eV Å.", "Spins at the conduction edge: the band's two branches lie within 1 meV of each other. Near the zone-boundary point k = (0, 0, 0.5) they have no splitting that is linear in k, or one with a coefficient under 0.05 eV Å.", "The remaining notes are on the crystal's structure and ground state.", "The crystal's relaxation moved far from the starting structure.", "Its volume ends 8% smaller than in the measured structure from which it began. The calculation leaves out thermal and zero-point expansion."]}, "run_times": {"this_property": ["r²SCAN single point, 2 runs (80 atoms): 10 s (16 k-points) and 26 s (60 k-points) on 16 vCPUs (AMD EPYC).", "r²SCAN single point with band energies, 2 runs (80 atoms, 16 k-points): 58 s (bands at 62 k-points) and 1.8 min (bands at 37 k-points) on 16 vCPUs (Intel Xeon).", "r²SCAN+SOC single point with band energies (80 atoms, 16 k-points, with a search for the band edges over many further k-points): 2.5 min on 16 vCPUs (AMD EPYC).", "Together these used 94 vCPU-minutes."]}}